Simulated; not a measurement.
{"formula": "PmScS3", "space_group": "Pnma", "property": "refractive index and optical absorption", "method": {"name": "r²SCAN by independent particles, moved to HSE06's gap, without excitons, local fields, phonons or spin–orbit coupling", "program": "our DFT code", "known_error": "We have no test with 4f electrons held in the core, and in our tests on 54 other crystals with direct gaps over 1.2 eV, it missed the refractive index measured below the gap by 3% on average."}, "notes": ["The 4f electrons of Pm are held in the core, so every transition from or to them is missing, and the real crystal can absorb light below these onsets.", "The onsets share the error of HSE06's gap. In our tests on six semiconductors with 4f electrons in the core, HSE06's gap was narrower than the measured one, mostly an edge of absorption, by 0.35 eV on average and by up to 0.6.", "The remaining notes are on the crystal's structure and ground state.", "Pm is calculated as trivalent, with its 4f electrons held in the core, so their moment and levels are left out. Its PAW file is pslibrary's, regenerated with an added f projector that was set by agreement with VASP.", "The gap in r²SCAN is usually too narrow, but the 4f levels that are left out, above all Pr's and Tb's, can really lie inside a wide gap, and make the real one narrower still."], "structure": {"cell": {"a": 7.127, "b": 9.559, "c": 6.475}, "sites": [["Pm", "4c", 0.0979, 0.25, 0.4628], ["Sc", "4a", 0, 0, 0], ["S", "4c", 0.4607, 0.25, 0.6317], ["S", "8d", 0.1867, 0.564, 0.6781]], "relaxed_in": "r²SCAN", "starting_structure": "a guess, made by putting other elements into another crystal's structure, and relaxing or resizing it with learned potentials"}, "values": {"refractive_index_at_long_wavelengths": 2.6, "electronic_permittivity": 6.78, "refractive_index_at_589_nm": 2.8, "refractive_index_at_589_nm_by_polarisation": {"along a": 2.85, "along b": 2.76, "along c": 2.78}, "birefringence_at_long_wavelengths": 0.068, "birefringence_at_589_nm": 0.093, "abbe_number": 10, "onset_of_direct_absorption_at_1_per_μm_eV": 3.05, "onset_above_band_gap_eV": 0.17, "onset_of_direct_absorption_at_10_per_μm_eV": 3.34, "direct_absorption_at_589_nm_per_μm": 0, "efficiency_of_an_ideal_solar_cell_0.5_μm_thick_by_direct_absorption_percent": 4.3}, "ground_state": {"method": "r²SCAN", "program": "our DFT code", "energy_above_hull_meV_per_atom": 0, "magnetic_order_without_4f_moments": "none"}, "notes_on_the_results": {"notes": ["Every transition is moved up by 0.68 eV, which makes the least direct gap 2.91 eV, as in HSE06. The band gap in HSE06 is 2.88 eV, and without phonons nothing is absorbed between the two.", "The transition across r²SCAN's least direct gap, at Γ, is weak: its Kane energy 2|p|²/m is 0.55 eV, as a mean over polarisations (0.63 along a, 0.00 along b and 1.0 along c). That is summed over the 2 transitions within about 0.03 eV of the lowest. The first transition at that point whose mean Kane energy is 1 eV or more lies 0.20 eV higher.", "The polarisations' onsets lie close together: their spread, from where one reaches 1 per μm to where all do, is 0.06 eV.", "Up to 10 eV, the mean ε₂, smoothed by 0.1 eV, has peaks of 9.4 at 4.6 eV and 8.8 at 5.6 eV.", "Sunlight (AM1.5G) offers 2.6 mA/cm² above the band gap of 2.88 eV, of which a film 500 nm thick on a mirror, with no reflection at its front, absorbs 1.8. With only the radiative loss of a perfect absorber with that gap, a film's efficiency would be 4.3%."]}, "run_times": {"this_property": ["Our DFT code, HSE06 single point with band energies (20 atoms, 24 k-points, bands at 4 k-points): 6.1 min on 16 vCPUs (Intel Xeon).", "Our DFT code, r²SCAN single point with independent-particle optics (20 atoms, 36 k-points, 18-point k-mesh for the optics, 203 bands, k·p interpolation between the k-points): 2.2 min on 4 vCPUs (Intel Xeon).", "Our DFT code, r²SCAN single point with independent-particle optics (20 atoms, 36 k-points, 1 k-point for the optics, 74 empty bands): 33 s on 4 vCPUs (Intel Xeon).", "Together these used 1.8 vCPU-hours."]}}